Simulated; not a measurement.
{"formula": "NiTi3Sb2(PO4)6", "space_group": "R3", "property": "Bader charges", "method": {"name": "r²SCAN+U (U = 2.4 eV on Ni and 1.4 eV on Ti), with Bader's analysis of the density", "program": "our DFT code", "known_error": "In our tests on over 100 crystals, our DFT code's and VASP's mean charges of an element differed by 0.01 e in the median, and by about 0.3 e at most, in perchlorates, where our DFT code's match a calculation with all the electrons."}, "notes": ["Sites are numbered by element in the order of the structure's list, and are given only where an element's atoms differ by 0.05 e or more.", "A Bader charge is not an oxidation state: in a salt it's usually smaller, and in an alloy it also counts how the atoms share the space.", "Our own script averages the atoms' charges, and gives any maximum of the density on a bond between two like atoms of a non-metal or metalloid to those atoms.", "The values leave out spin–orbit coupling.", "The remaining notes are on the crystal's structure and ground state.", "In our tests on oxides, the gap in r²SCAN with a U missed measured ones by 0.5 eV on average, and was about as often too wide as too narrow.", "r²SCAN+U can choose the wrong magnetic order, or give one to a crystal that really has none."], "caution": "The crystal's structure or ground state is in some doubt; see the notes after the results.", "values": {"mean_charges_e": {"Ni": 1.43, "Ti": 2.29, "Sb": 2.08, "P": 3.89, "O": -1.49}, "charges_of_unlike_sites_e": {"Ti1": 2.21, "Ti2": 2.14, "Ti3": 2.52, "O1": -1.51, "O2": -1.53, "O3": -1.46, "O4": -1.52, "O5": -1.53, "O6": -1.49, "O7": -1.46, "O8": -1.44}, "mean_basin_volumes_Å3": {"Ni": 8.9, "Ti": 7.8, "Sb": 22.2, "P": 2.8, "O": 15.8}}, "structure": {"cell": {"a": 8.428, "c": 23.224}, "sites": [["Ni", "3a", 0, 0, 0.009], ["Ti", "3a", 0, 0, 0.1996], ["Ti", "3a", 0, 0, 0.5024], ["Ti", "3a", 0, 0, 0.6988], ["Sb", "3a", 0, 0, 0.3729], ["Sb", "3a", 0, 0, 0.8825], ["P", "9b", 0.0024, 0.2902, 0.0947], ["P", "9b", 0.0431, 0.6667, 0.2635], ["O", "9b", 0.0265, 0.8127, 0.5406], ["O", "9b", -0.0182, 0.8055, 0.2569], ["O", "9b", 0.0568, 0.2089, 0.746], ["O", "9b", 0.0859, 0.2358, 0.0466], ["O", "9b", 0.1307, 0.4513, 0.8195], ["O", "9b", 0.1683, 0.7097, 0.3152], ["O", "9b", 0.1439, 0.5068, 0.1009], ["O", "9b", 0.1971, 0.7304, 0.6071]], "relaxed_in": "r²SCAN+U (U = 2.4 eV on Ni and 1.4 eV on Ti)", "starting_structure": "a calculated one from the Alexandria database"}, "ground_state": {"method": "r²SCAN+U", "program": "our DFT code", "energy_above_hull_meV_per_atom": 62, "magnetic_order": "ferromagnetic", "kind_of_order_is_decided_in_this_method": false}, "notes_on_the_results": {"notes": ["The remaining notes are on the crystal's structure and ground state.", "The crystal's relaxation moved far from the starting structure.", "The magnetic order is undecided, since the lowest states are too close to rank with confidence."]}, "run_times": {"this_property": ["Our DFT code, r²SCAN+U single point with Bader charges (36 atoms, 108 k-points, spin-polarised): 89 s on 16 vCPUs (AMD EPYC)."]}}